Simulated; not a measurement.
{"formula": "MgCd4Te5", "space_group": "R3m", "property": "refractive index and optical absorption", "method": {"name": "r²SCAN+rVV10 by independent particles, moved to HSE06's gap, without excitons, local fields, phonons or spin–orbit coupling", "program": "dft", "known_error": "In our tests on 54 crystals with direct gaps over 1.2 eV, it missed the refractive index measured below the gap by 3% on average, while Abbe numbers were about a quarter too high, and absorption near the edge was often only half the measured."}, "notes": ["The onsets share the error of HSE06's gap. In our tests on 150 semiconductors to which it gave 1 to 4 eV, HSE06 missed the measured gap by 0.3 eV on average, and was up to about 1 eV too narrow in ionic ones.", "The remaining notes are on the crystal's structure and ground state.", "The gap in r²SCAN+rVV10 is typically 20 to 30% too narrow, by our tests.", "With spin–orbit coupling a gap in r²SCAN+rVV10 is usually too narrow, so it needn't be nearer the real one than the gap without."], "caution": "Some of these results are doubtful; see the notes after them.", "structure": {"cell": {"a": 4.601, "c": 56.287}, "sites": [["Mg", "3a", 0, 0, 0], ["Cd", "3a", 0, 0, 0.1998], ["Cd", "3a", 0, 0, 0.3991], ["Cd", "3a", 0, 0, 0.6001], ["Cd", "3a", 0, 0, 0.7995], ["Te", "3a", 0, 0, 0.1496], ["Te", "3a", 0, 0, 0.3488], ["Te", "3a", 0, 0, 0.5499], ["Te", "3a", 0, 0, 0.7493], ["Te", "3a", 0, 0, 0.9504]], "relaxed_in": "r²SCAN+rVV10", "starting_structure": "a calculated one from the Alexandria database"}, "values": {"refractive_index_at_long_wavelengths": 2.59, "electronic_permittivity": 6.7, "refractive_index_at_589_nm": 2.92, "refractive_index_at_589_nm_by_polarisation": {"across c": 2.93, "along c": 2.92}, "birefringence_at_long_wavelengths": 0.008, "birefringence_at_589_nm": 0.011, "abbe_number": null, "onset_of_direct_absorption_at_1_per_μm_eV": 1.84, "onset_above_band_gap_eV": 0.05, "onset_of_direct_absorption_at_10_per_μm_eV": 2.95, "direct_absorption_at_589_nm_per_μm": 3.6, "efficiency_of_an_ideal_solar_cell_0.5_μm_thick_by_direct_absorption_percent": 25.3}, "ground_state": {"method": "r²SCAN+rVV10", "program": "dft", "energy_above_hull_meV_per_atom": 1, "magnetic_order": "none"}, "notes_on_the_results": {"notes": ["Every transition is moved up by 0.39 eV, which makes the least direct gap 1.78 eV, as in HSE06. That is also its band gap.", "The transition across r²SCAN+rVV10's least direct gap, at Γ, is allowed: its Kane energy 2|p|²/m is 7.83 eV, as a mean over polarisations (12 across c and 0.00 along c). That is summed over the 2 transitions within about 0.03 eV of the lowest. Another strong transition lies only 0.07 eV higher, and isn't counted.", "The polarisations' onsets lie close together: their spread, from where one reaches 1 per μm to where all do, is 0.07 eV.", "Up to 9 eV, the mean ε₂, smoothed, has peaks of 7.6 at 3.6 eV, 16 at 5.2 eV and 8.9 at 6.5 eV.", "Light of 589 nm lies above the direct gap, so the index there is the real part of a complex one, which we haven't tested and which can change fast with the wavelength. The mean index rises by 0.0603 from 656 to 486 nm, for an Abbe number of 31.9, which doesn't count, since the crystal absorbs at or near those wavelengths.", "Sunlight (AM1.5G) offers 20.1 mA/cm² above the band gap of 1.78 eV, of which a film 500 nm thick on a mirror, with no reflection at its front, absorbs 18.5. With only the radiative loss of a perfect absorber with that gap, a film's efficiency would be 25.3%.", "Spin–orbit coupling, which is left out, narrows the least direct gap by 0.30 eV, and may move the onsets by as much. The absorption at 589 nm could then be much stronger. A solar cell's efficiency could be far from this one."]}, "run_times": {"this_property": ["HSE06 single point (10 atoms, 49 k-points): 21 s on 16 vCPUs (AMD EPYC).", "r²SCAN+rVV10 single point with independent-particle optics, 2 runs (10 atoms, 64 k-points): 27 s (1 k-point for the optics, 18 empty bands) and 4.9 min (60 empty bands) on 4 vCPUs (AMD EPYC).", "Together these used 27 vCPU-minutes."]}}